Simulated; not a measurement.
{"formula": "BaCO3", "space_group": "Pmmn", "property": "point defect", "of": {"defect": "F on O's site", "site": ["O", "4e", 0.25, 0.5486, 0.6342]}, "method": {"name": "DD-RSH-CAM supercell at one k-point, with the atoms held where r²SCAN left them after a search in PBEsol, and corrected for its size", "program": "VASP 6.6.1, with our DFT code for the band gap and the permittivities, and pydefect 0.10.1 for the correction", "known_error": "Seventeen donors' levels were 0.19 eV from measured ones on average, but the six deeper than 0.1 eV were 0.4 off and the worst 1.7."}, "notes": ["The study in r²SCAN has these doubts. A charge more negative than −1 would be unusual for this defect, and isn't counted. Its last electrons may be trapped on the host's atoms beside it. Whether a charge more negative than −1 is stable isn't known, since that turns on an energy that this method can't give. The hybrid ran only on its structures, so a level beside a charge of −2 isn't settled here either.", "Only the nearest neighbours are listed, so longer bonds may be left out.", "In our tests on nine oxides of Zn, Cd or main-group metals, DD-RSH-CAM's gap was always wider than the measured one, by 0.7 eV on average. So this gap may be too wide, and levels may lie nearer one edge or both than is given.", "The remaining notes are on the crystal's structure and ground state.", "The gap in r²SCAN is typically 20 to 30% too narrow, by our tests."], "caution": "Some of these results are doubtful; see the notes after them.", "values": {"host_band_gap_eV": 8.79, "stable_charges": [1, -1], "further_charges_may_be_stable": true, "transition_levels": [{"charges": "+1/-1", "above_valence_band_eV": 5.28, "below_conduction_band_eV": 3.51}]}, "structure": {"origin_choice": 2, "cell": {"a": 5.188, "b": 5.539, "c": 4.627}, "sites": [["Ba", "2a", 0.25, 0.25, 0.1226], ["C", "2b", 0.25, 0.75, 0.4952], ["O", "2b", 0.25, 0.75, 0.216], ["O", "4e", 0.25, 0.5486, 0.6342]], "relaxed_in": "r²SCAN", "starting_structure": "a calculated one from the Materials Cloud three-dimensional crystals database, as copied in the data set Massive Atomic Diversity"}, "ground_state": {"method": "r²SCAN", "program": "our DFT code", "energy_above_hull_meV_per_atom": 47, "magnetic_order": "none"}, "notes_on_the_results": {"notes": ["Charges from +1 to −3 were calculated, in a supercell of 80 atoms whose images lie 10.8 Å apart. There, at one mean-value k-point, away from Γ, VASP relaxed 18 defect structures with PBEsol, and then, with r²SCAN, the best at each charge that the defect held. A relaxation stops, often at its first step in the second functional, once it is predicted to gain under 4 meV more in the first or 8 meV in the second, and that gain is counted. One that runs out of steps may have up to 50 meV left. The size correction (after Kumagai and Oba) uses a static permittivity of 10.7 to 15.8 by axis. Of two sites it is on the one that is lowest at a charge of +1, by 0.04 eV in PBEsol. Its other charges were started only there, and on another site its levels may differ.", "VASP then ran DD-RSH-CAM on five of the defect's structures and on the perfect cell, with the atoms held. Those are the states that were stable in r²SCAN or might become so, and the hybrid hasn't tested any other charge. The valence-band top is the perfect cell's highest level, moved by r²SCAN's step from its k-point to the true top, and the gap of 8.8 eV is DD-RSH-CAM's by our DFT code. DD-RSH-CAM's share of exact exchange falls from 100% at short range to 33% at long range, which is the inverse of the crystal's electronic permittivity, and is half way between at 0.3 Å.", "As the Fermi level rises through the gap, the defect's charge seems to go from +1 to −1, then −2, then −3. (+1/−1) lies 5.28 eV above the valence-band top and 3.51 eV below the conduction-band bottom. It takes more than one electron at once, but there the charge 0 lies 0.03 eV higher, so near that a negative U isn't shown. (−1/−2) isn't settled, and came out 7.27 eV above the valence-band top and 1.52 eV below the conduction-band bottom. (−2/−3) isn't settled, and came out 7.95 eV above the valence-band top and 0.84 eV below the conduction-band bottom.", "Counting from the valence-band top, the study from r²SCAN's energies, in HSE06's gap of 6.5 eV, has (+1/0) at 3.49 eV; (0/−1) at 3.67 eV; (−1/−2) at 5.48 eV; (−2/−3) at 6.14 eV. That puts (+1/0) 2.98 eV, (0/−1) 2.81 eV, (−1/−2) 1.00 eV and (−2/−3) 0.34 eV below HSE06's conduction-band bottom. Not all of that study's levels are settled.", "At a charge of +1, it has 1 C at 1.47 Å, where O had 1 C at 1.29 Å. At a charge of −1, it has 3 Ba at 2.46 to 2.65 Å, 2 C at 2.46 to 2.68 Å and 4 O at 2.74 to 2.87 Å, where O had 1 C at 1.29 Å and 2 O at 2.23 to 2.93 Å, and lies 0.8 Å off the site. At a charge of −2, with one unpaired electron and 52% of the atoms' spin on one C, it has 4 Ba at 2.47 to 2.82 Å, 1 C at 2.66 Å and 5 O at 2.77 to 2.96 Å, where O had 1 C at 1.29 Å and 4 O at 2.23 to 3.15 Å, and lies 0.6 Å off the site, and one C atom has moved 0.9 Å away from the defect's site. At a charge of −3, it has 4 Ba at 2.46 to 2.76 Å, 1 C at 2.78 Å and 5 O at 2.78 to 2.93 Å, where O had 1 C at 1.29 Å and 3 O at 2.23 to 2.91 Å, and lies 0.6 Å off the site, and one C atom has moved 1.0 Å away from the defect's site.", "At a charge of +1, DD-RSH-CAM leaves a force of 1.6 eV/Å, net of any in the perfect cell, on an atom, so that state might gain up to some tenths of an eV by relaxing.", "The remaining notes are on the crystal's structure and ground state.", "The crystal lies 47 meV per atom above another structure of this formula, a measured one (COD 9013804) in space group Pnma."]}, "run_times": {"this_property": ["Our DFT code, r²SCAN DFPT permittivity and Born charges with their ground state (10 atoms, 72 k-points, further k-points of its own for the field's response): 5 s on 16 vCPUs (AMD EPYC).", "Our DFT code, RPA@r²SCAN dielectric matrix at one q-point with its ground state (10 atoms, 4 k-points, 1,193 empty bands, 150 eV screening cutoff): 12 s on 16 vCPUs (AMD EPYC).", "Our DFT code, DD-RSH-CAM single point (10 atoms, 36 k-points): 14 s on 16 vCPUs (AMD EPYC).", "Our DFT code, DD-RSH-CAM's screened stand-in single point with band energies (10 atoms, 36 k-points, bands at 4 k-points): 31 s on 16 vCPUs (AMD EPYC).", "Our DFT code, r²SCAN single point (10 atoms, 72 k-points): 6 s on 4 vCPUs (AMD EPYC).", "Our DFT code, HSE06 single point with band energies (10 atoms, 36 k-points, bands at 4 k-points): 25 s on 16 vCPUs (AMD EPYC).", "Our DFT code, r²SCAN single point with band energies (10 atoms, 192 k-points, bands at 4 k-points): 10 s on 4 vCPUs (AMD EPYC).", "Our DFT code, r²SCAN DFPT Γ-point phonons, permittivity and Born charges with their ground state (10 atoms, 72 k-points, further k-points of its own for the field's response): 20 s on 16 vCPUs (AMD EPYC).", "pydefect, finite-size charge corrections, 26 runs: 2 to 9 s each on 4 vCPUs, summing to 72 s.", "Its runs, timed or not, include those on the perfect crystal, and the semilocal search for the defect's structures."]}}